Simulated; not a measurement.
{"series": "Ions by the loss of F from GeFBrₙ, in the gas", "what_changes": "the number of Br ligands, n", "about": "These values are gathered from the members' own records, and the series may have further members that aren't given here. A pair of members is compared in the methods that have both. The methods disagree on it if two put it in opposite orders, each by more than any stated margin, and it's otherwise too close to tell if one is within that margin. Signs are counted likewise. A percentage is null where the mean size is within the margin. Agreement between methods doesn't show that they're right.", "quantities": [{"quantity": "the threshold at 0 K of dissociative attachment, with the electron on what is lost, in eV", "methods_and_checks": ["A threshold is the least energy that an electron has to bring for the parts at rest, with no barrier or resonance calculated, and a negative one means that the step gives out energy. Single points in PySCF, in a triple-zeta basis with diffuse functions (quadruple zeta for CCSD(T)), on ωB97X-D3(BJ) structures, with a shared spin–orbit shift and, unless the value is vertical, zero-point energy. A member may never have been made. Each ion has the lowest form that any start reached. Other isomers weren't searched for, and may lie lower. Thresholds of attachment aren't checked against measurements."], "members": [{"member": "e⁻ + GeF → Ge + F⁻", "note": "One determinant may give only part of the spin–orbit lowering of the free Ge, so thresholds that produce it may be too high.", "ωB97M-V": 1.94, "PBE0-D3(BJ)": 1.96, "r²SCAN-D4": 2.04, "B2GP-PLYP-D3(BJ)": 1.91, "CCSD(T)": 1.89}, {"member": "e⁻ + GeFBr → GeBr + F⁻", "ωB97M-V": 2.04, "PBE0-D3(BJ)": 2.02, "r²SCAN-D4": 2.1, "B2GP-PLYP-D3(BJ)": 2.0, "CCSD(T)": 2.03}, {"member": "e⁻ + GeFBr2 → GeBr2 + F⁻", "ωB97M-V": -0.1, "PBE0-D3(BJ)": 0.01, "r²SCAN-D4": 0.14, "B2GP-PLYP-D3(BJ)": -0.1, "CCSD(T)": -0.07}, {"member": "e⁻ + GeFBr3 → GeBr3 + F⁻", "ωB97M-V": 1.59, "PBE0-D3(BJ)": 1.53, "r²SCAN-D4": 1.56, "B2GP-PLYP-D3(BJ)": 1.57, "CCSD(T)": 1.71}], "agreement": {"margin": 0.05, "all methods": {"on_each_member's_sign": {"agree": 3, "disagree": 1}, "on_each_pair's_order": {"agree": 6, "disagree": 0}}, "PBE0-D3(BJ) against ωB97M-V": {"on_each_member's_sign": {"agree": 3, "disagree": 0, "too_close_to_tell": 1}, "on_each_pair's_order": {"agree": 6, "disagree": 0}, "mean_difference": 0.0125, "mean_absolute_difference_as_percent_of_the_mean_size": 3.7, "mean_absolute_difference_in_changes_between_members_as_percent_of_their_mean_size": 8.1}, "r²SCAN-D4 against ωB97M-V": {"on_each_member's_sign": {"agree": 3, "disagree": 1}, "on_each_pair's_order": {"agree": 6, "disagree": 0}, "mean_difference": 0.0925, "mean_absolute_difference_as_percent_of_the_mean_size": 7.6, "mean_absolute_difference_in_changes_between_members_as_percent_of_their_mean_size": 12.6}, "B2GP-PLYP-D3(BJ) against ωB97M-V": {"on_each_member's_sign": {"agree": 4, "disagree": 0}, "on_each_pair's_order": {"agree": 6, "disagree": 0}, "mean_difference": -0.0225, "mean_absolute_difference_as_percent_of_the_mean_size": 1.6, "mean_absolute_difference_in_changes_between_members_as_percent_of_their_mean_size": 1.9}, "CCSD(T) against ωB97M-V": {"on_each_member's_sign": {"agree": 4, "disagree": 0}, "on_each_pair's_order": {"agree": 6, "disagree": 0}, "mean_difference": 0.0225, "mean_absolute_difference_as_percent_of_the_mean_size": 3.7, "mean_absolute_difference_in_changes_between_members_as_percent_of_their_mean_size": 8.1}}}, {"quantity": "the threshold at 0 K of dissociative ionisation, in eV", "methods_and_checks": ["A threshold is the least energy that an electron has to bring for the parts at rest, with no barrier or resonance calculated, and a negative one means that the step gives out energy. Single points in PySCF, in a triple-zeta basis with diffuse functions (quadruple zeta for CCSD(T)), on ωB97X-D3(BJ) structures, with a shared spin–orbit shift and, unless the value is vertical, zero-point energy. A member may never have been made. Each ion has the lowest form that any start reached. Other isomers weren't searched for, and may lie lower. The check that follows covers only the members that are marked as within it. On 16 measured thresholds of dissociative ionisation (of halomethanes, three hydrides and three carbonyls), ωB97M-V is off by a mean of 0.25 eV (2.1%), which passes the limit of 3% that was set beforehand, as do its trends."], "members": [{"member": "e⁻ + GeF → Ge⁺ + F + 2 e⁻", "ωB97M-V": 12.93, "PBE0-D3(BJ)": 13.0, "r²SCAN-D4": 13.28, "B2GP-PLYP-D3(BJ)": 12.98, "CCSD(T)": 13.03}, {"member": "e⁻ + GeFBr → GeBr⁺ + F + 2 e⁻", "ωB97M-V": 12.63, "PBE0-D3(BJ)": 12.58, "r²SCAN-D4": 12.78, "B2GP-PLYP-D3(BJ)": 12.61, "CCSD(T)": 12.68}, {"member": "e⁻ + GeFBr2 → GeBr2⁺ + F + 2 e⁻", "ωB97M-V": 12.87, "PBE0-D3(BJ)": 12.77, "r²SCAN-D4": 12.94, "B2GP-PLYP-D3(BJ)": 12.83, "CCSD(T)": 12.93}, {"member": "e⁻ + GeFBr3 → GeBr3⁺ + F + 2 e⁻", "ωB97M-V": 13.05, "PBE0-D3(BJ)": 12.89, "r²SCAN-D4": 13.04, "B2GP-PLYP-D3(BJ)": 12.99, "CCSD(T)": 13.12}], "agreement": {"margin": 0.05, "all methods": {"on_each_member's_sign": {"agree": 4, "disagree": 0}, "on_each_pair's_order": {"agree": 5, "disagree": 1}}, "PBE0-D3(BJ) against ωB97M-V": {"on_each_member's_sign": {"agree": 4, "disagree": 0}, "on_each_pair's_order": {"agree": 5, "disagree": 1}, "mean_difference": -0.06, "mean_absolute_difference_as_percent_of_the_mean_size": 0.7, "mean_absolute_difference_in_changes_between_members_as_percent_of_their_mean_size": 56.1}, "r²SCAN-D4 against ωB97M-V": {"on_each_member's_sign": {"agree": 4, "disagree": 0}, "on_each_pair's_order": {"agree": 5, "disagree": 1}, "mean_difference": 0.14, "mean_absolute_difference_as_percent_of_the_mean_size": 1.1, "mean_absolute_difference_in_changes_between_members_as_percent_of_their_mean_size": 87.9}, "B2GP-PLYP-D3(BJ) against ωB97M-V": {"on_each_member's_sign": {"agree": 4, "disagree": 0}, "on_each_pair's_order": {"agree": 5, "disagree": 0, "too_close_to_tell": 1}, "mean_difference": -0.0175, "mean_absolute_difference_as_percent_of_the_mean_size": 0.3, "mean_absolute_difference_in_changes_between_members_as_percent_of_their_mean_size": 26.5}, "CCSD(T) against ωB97M-V": {"on_each_member's_sign": {"agree": 4, "disagree": 0}, "on_each_pair's_order": {"agree": 6, "disagree": 0}, "mean_difference": 0.07, "mean_absolute_difference_as_percent_of_the_mean_size": 0.5, "mean_absolute_difference_in_changes_between_members_as_percent_of_their_mean_size": 12.1}}}, {"quantity": "the threshold at 0 K of dissociative attachment, with the electron on what remains, in eV", "methods_and_checks": ["A threshold is the least energy that an electron has to bring for the parts at rest, with no barrier or resonance calculated, and a negative one means that the step gives out energy. Single points in PySCF, in a triple-zeta basis with diffuse functions (quadruple zeta for CCSD(T)), on ωB97X-D3(BJ) structures, with a shared spin–orbit shift and, unless the value is vertical, zero-point energy. A member may never have been made. Each ion has the lowest form that any start reached. Other isomers weren't searched for, and may lie lower. Thresholds of attachment aren't checked against measurements."], "members": [{"member": "e⁻ + GeF → Ge⁻ + F", "ωB97M-V": 4.12, "PBE0-D3(BJ)": 3.86, "r²SCAN-D4": 3.89, "B2GP-PLYP-D3(BJ)": 4.1, "CCSD(T)": 3.96}, {"member": "e⁻ + GeFBr → GeBr⁻ + F", "ωB97M-V": 4.06, "PBE0-D3(BJ)": 3.83, "r²SCAN-D4": 3.91, "B2GP-PLYP-D3(BJ)": 4.03, "CCSD(T)": 3.98}, {"member": "e⁻ + GeFBr2 → GeBr2⁻ + F", "ωB97M-V": 1.61, "PBE0-D3(BJ)": 1.58, "r²SCAN-D4": 1.74, "B2GP-PLYP-D3(BJ)": 1.65, "CCSD(T)": 1.63}, {"member": "e⁻ + GeFBr3 → GeBr3⁻ + F", "ωB97M-V": 1.06, "PBE0-D3(BJ)": 1.01, "r²SCAN-D4": 1.13, "B2GP-PLYP-D3(BJ)": 1.13, "CCSD(T)": 1.19}], "agreement": {"margin": 0.05, "all methods": {"on_each_member's_sign": {"agree": 4, "disagree": 0}, "on_each_pair's_order": {"agree": 5, "disagree": 0, "too_close_to_tell": 1}}, "PBE0-D3(BJ) against ωB97M-V": {"on_each_member's_sign": {"agree": 4, "disagree": 0}, "on_each_pair's_order": {"agree": 5, "disagree": 0, "too_close_to_tell": 1}, "mean_difference": -0.142, "mean_absolute_difference_as_percent_of_the_mean_size": 5.3, "mean_absolute_difference_in_changes_between_members_as_percent_of_their_mean_size": 7.5}, "r²SCAN-D4 against ωB97M-V": {"on_each_member's_sign": {"agree": 4, "disagree": 0}, "on_each_pair's_order": {"agree": 5, "disagree": 0, "too_close_to_tell": 1}, "mean_difference": -0.045, "mean_absolute_difference_as_percent_of_the_mean_size": 5.3, "mean_absolute_difference_in_changes_between_members_as_percent_of_their_mean_size": 11.2}, "B2GP-PLYP-D3(BJ) against ωB97M-V": {"on_each_member's_sign": {"agree": 4, "disagree": 0}, "on_each_pair's_order": {"agree": 6, "disagree": 0}, "mean_difference": 0.015, "mean_absolute_difference_as_percent_of_the_mean_size": 1.5, "mean_absolute_difference_in_changes_between_members_as_percent_of_their_mean_size": 3.1}, "CCSD(T) against ωB97M-V": {"on_each_member's_sign": {"agree": 4, "disagree": 0}, "on_each_pair's_order": {"agree": 5, "disagree": 0, "too_close_to_tell": 1}, "mean_difference": -0.0225, "mean_absolute_difference_as_percent_of_the_mean_size": 3.6, "mean_absolute_difference_in_changes_between_members_as_percent_of_their_mean_size": 8.3}}}]}